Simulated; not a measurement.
{"formula": "Ti2CrGe2", "space_group": "P4/mbm", "property": "magnetic ordering temperature, exchange couplings and magnons", "method": {"name": "r²SCAN linear response, with a classical Monte Carlo", "program": "The DFT code and UppASD 6.0.2"}, "notes": ["The spins are turned slightly, with all the electrons free to relax, and the energy is mapped on E = −Σ J e·e over pairs of unit vectors, so a positive J favours parallel spins.", "The Curie–Weiss temperature is much rougher than an ordering temperature, and can have the wrong sign where couplings compete.", "A coupling's neighbours are the number of such pairs that an atom of its first site has, on average.", "The remaining notes are on the crystal's structure and ground state.", "r²SCAN puts the magnetic metals Cr, Fe and Co too low in energy beside many of their compounds, so one that has been made can seem unstable, most of all where that element is among its competing phases.", "r²SCAN can give a metal moments that are too large, or that the real one lacks, and can choose the wrong order."], "caution": "Some of these results are doubtful; see the notes after them.", "values": {"curie_temperature_K": 512, "mean_field_temperature_K": 680, "curie_weiss_temperature_K": 680, "model_keeps_the_order": true, "magnon_bandwidth_meV": 239, "mean_spins_by_hirshfeld_partitioning_μB": {"Cr": 2.59}, "chief_couplings": [{"pair": "Cr–Cr", "distance_Å": 3.66, "neighbours": 2, "J_meV": -0.5}, {"pair": "Cr–Cr", "distance_Å": 5.88, "neighbours": 8, "J_meV": 18.7}, {"pair": "Cr–Cr", "distance_Å": 6.51, "neighbours": 4, "J_meV": -2.0}, {"pair": "Cr–Cr", "distance_Å": 7.32, "neighbours": 2, "J_meV": 21.8}, {"pair": "Cr–Cr", "distance_Å": 7.47, "neighbours": 8, "J_meV": 2.2}, {"pair": "Cr–Cr", "distance_Å": 8.65, "neighbours": 8, "J_meV": 2.2}, {"pair": "Cr–Cr", "distance_Å": 10.93, "neighbours": 16, "J_meV": -0.6}, {"pair": "Cr–Cr", "distance_Å": 10.99, "neighbours": 2, "J_meV": -3.9}]}, "structure": {"cell": {"a": 6.513, "c": 3.662}, "sites": [["Ti", "4g", 0.1675, 0.6675, 0], ["Cr", "2b", 0, 0, 0.5], ["Ge", "4h", 0.3634, 0.8634, 0.5]], "relaxed_in": "r²SCAN", "starting_structure": "a calculated one from the Alexandria database"}, "ground_state": {"method": "r²SCAN", "program": "dft", "energy_above_hull_meV_per_atom": 58, "magnetic_order": "ferrimagnetic"}, "notes_on_the_results": {"notes": ["In this calculation it is a metal. The moment on Ti (0.66 μB) counts as induced, and not as a spin. Induced moments are by Hirshfeld's partitioning. The spins of Cr are given the atoms' own moments, by Hirshfeld's partitioning, since the DFT code's figure for the moment that turns with each is much smaller, or of the other sign. The magnons depend on that choice, and are rough.", "All of one atom's couplings add up to: Cr +176 meV. The model fades them out between 12 and 24 Å, and each sum is of the faded ones, though the chief couplings are given whole.", "In the model this order is stable against every small turn, so no spiral, canting or other order lies lower.", "The magnons are from linear spin-wave theory without anisotropy, and the stiffness D of ħω = Dq² is 1020 meV Å², the geometric mean of three principal values that run from 580 to 3200. That is an exchange stiffness A of 6.1 pJ/m. The stiffness is for the crystal's own net moment, which is 0.44 times the sum of the model's spins. With the two so far apart, neither stiffness is given as a value. The higher magnons would be broadened by the electrons' spin flips.", "The response is on a k-mesh of 686 points, with a smearing of 0.1 eV.", "A metal's distant couplings converge slowly. In our test on 142 metals of up to 16 atoms, by the force theorem, a k-mesh 1.5 times as fine, with the couplings faded out by 36 Å, changed the mean-field temperature by a median 1%. It changed those stiffnesses and magnon speeds that we would give as values by a median 3%, and one in ten by over 14%, and it reversed the order's stability against small turns in 9 of the metals."]}, "run_times": {"this_property": ["r²SCAN single point (10 atoms, 90 k-points, spin-polarised, light settings): 12 s on 4 vCPUs (Intel Xeon).", "r²SCAN single point with exchange couplings (10 atoms, 686 k-points, spin-polarised): 6.4 min on 8 vCPUs (Intel Xeon).", "UppASD, classical Heisenberg Monte Carlo temperature scan with the model's ground state and spin waves (2 spins and 756 couplings per cell, supercells of some thousands of spins): 6.6 min on 2 vCPUs (AMD EPYC).", "Together these used 65 vCPU-minutes."]}}